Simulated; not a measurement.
{"formula": "TaZn2Al", "space_group": "P4/mmm", "property": "orbital make-up of the electronic states", "method": {"name": "r²SCAN, with Löwdin's projections of the states", "program": "our DFT code", "known_error": "In our tests on 61 crystals, our DFT code and VASP agreed within 0.05 eV on a centre and 1 point on a share nine times in ten, but another choice of orbitals often changes a share by 10 to 60% of itself, and typically moves a centre by 0.1 eV, or by 0.3 for an early metal's d and 0.7 for a metal's p."}, "notes": ["Our DFT code projects the states on free atoms' orbitals, made orthogonal by Löwdin's method, and our own script averages over energy, so counts and shares are approximate.", "A shell's centre is the mean energy of the middle 80% of its filled states, over all its element's atoms, and its marks are the means around their 10% and 90% points. Its count includes its share of the bonds, so a formally empty shell has one too.", "In our tests against measurement (in arXiv:1505.05245 and arXiv:2007.11150), r²SCAN put the d states of Zn and Cd 1.6 to 3.2 eV too high.", "Energies are from the Fermi level, and states are counted down to −17 eV. A shell may have gaps between its marks, so its centre is a mean and needn't be a level. Weight in a distant band can pull a mark far out, and the centre too.", "Densities of states are of both spins, and are converged to about 5%, except beside narrow peaks and in dips. Those at the Fermi level are averaged over about 0.1 eV, so beside a steep edge they take in its tail.", "The rest of the states lies in shells that aren't named, such as most elements' outer s, or in no orbital, as between the atoms. Most metals' empty p shells aren't projected on, so their neighbours' counts and shares take in part of that weight.", "These states are calculated without spin–orbit coupling, which would split Ta 5d."], "values": {"filled_shells": {"Ta 5d": {"electrons_per_atom": 4.9, "centre_eV": -2.48, "lower_mark_eV": -6.3, "upper_mark_eV": -0.7}, "Zn 3d": {"electrons_per_atom": 9.9, "centre_eV": -7.81, "lower_mark_eV": -8.2, "upper_mark_eV": -7.3}, "Al 3p": {"electrons_per_atom": 2.8, "centre_eV": -4.14, "lower_mark_eV": -8.3, "upper_mark_eV": -1.4}}, "states_at_the_fermi_level_per_eV_per_atom": 0.2, "mean_states_per_eV_per_atom_in_ranges_from_the_fermi_level": {"−1.5 to 0 eV": 0.29, "−0.3 to 0 eV": 0.24, "0 to 0.3 eV": 0.18, "0 to 1.5 eV": 0.35}, "shares_at_the_fermi_level_percent": {"Ta 5d": 67, "Al 3p": 15, "Zn 3d": 2, "the rest": 16}, "states_at_the_fermi_level_per_eV_per_atom_of_its_element": {"Ta 5d": 0.53, "Zn 3d": 0.01, "Al 3p": 0.12}}, "structure": {"cell": {"a": 3.889, "c": 3.941}, "sites": [["Ta", "1a", 0, 0, 0], ["Zn", "2e", 0, 0.5, 0.5], ["Al", "1c", 0.5, 0.5, 0]], "relaxed_in": "r²SCAN", "starting_structure": "a calculated one, made by putting other elements into a structure from the Materials Project or the Crystallography Open Database and relaxing it with the learned potential PET-OMat"}, "ground_state": {"method": "r²SCAN", "program": "our DFT code", "energy_above_hull_meV_per_atom": 43, "magnetic_order": "none"}, "notes_on_the_results": {"notes": ["Within 1.5 eV of the Fermi level the density of states, per eV and atom and averaged over about 0.1 eV, is highest (0.69) at the upper end of that range. Within 1.5 eV of the Fermi level it is lowest (0.16) at +0.25 eV."]}, "run_times": {"this_property": ["Our DFT code, r²SCAN single point with density of states (4 atoms, 9×9×9 k-mesh, 17×17×17 k-mesh for the density of states): 14 s on 4 vCPUs (AMD EPYC)."]}}